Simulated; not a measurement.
{"formula": "Sc2Ru5B2As", "space_group": "P4/mbm", "property": "Bader charges", "method": {"name": "r²SCAN, with Bader's analysis of the density", "program": "our DFT code", "known_error": "In our tests on over 100 crystals, our DFT code's and VASP's mean charges of an element differed by 0.01 e in the median, and by about 0.3 e at most, in perchlorates, where our DFT code's match a calculation with all the electrons."}, "notes": ["A Bader charge is not an oxidation state: in a salt it's usually smaller, and in an alloy it also counts how the atoms share the space.", "Our own script averages the atoms' charges, and gives any maximum of the density on a bond between two like atoms of a non-metal or metalloid to those atoms.", "Electrons between the atoms, as in an electride, count as an atom's unless the density has a maximum there."], "values": {"mean_charges_e": {"Sc": 1.58, "Ru": -0.45, "B": -0.35, "As": -0.23}, "mean_basin_volumes_Å3": {"Sc": 9.7, "Ru": 16.1, "B": 7.8, "As": 14.5}}, "structure": {"cell": {"a": 9.301, "c": 3.006}, "sites": [["Sc", "4g", 0.1734, 0.6734, 0], ["Ru", "2c", 0, 0.5, 0.5], ["Ru", "8j", 0.0713, 0.2118, 0.5], ["B", "4g", 0.3768, 0.8768, 0], ["As", "2a", 0, 0, 0]], "relaxed_in": "r²SCAN", "starting_structure": "a calculated one from the Alexandria database"}, "ground_state": {"method": "r²SCAN", "program": "our DFT code", "energy_above_hull_meV_per_atom": 45, "magnetic_order": "none"}, "run_times": {"this_property": ["Our DFT code, r²SCAN single point with Bader charges (20 atoms, 352 k-points): 32 s on 16 vCPUs (Intel Xeon)."]}}